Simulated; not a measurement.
{"formula": "Am2O2(CO3)", "space_group": "Cmcm", "property": "band gap", "method": {"name": "HSE06, without phonons or spin–orbit coupling", "program": "our DFT code", "known_error": "We have no test on such magnets, and in our tests on four magnetic dioxides of actinides HSE06 missed the measured gap by 0.3 eV on average."}, "notes": ["With americium this gap may depend on the code: in our one test, of its diiodide, VASP's was 0.4 eV narrower than our DFT code's.", "HSE06 with spin–orbit coupling isn't set up here for magnets.", "Spin–orbit coupling, which is left out, splits a partly filled f shell, and may change this gap markedly.", "The remaining notes are on the crystal's structure and ground state.", "Nearly all the compounds of Am from which the hull is built are copies of like elements' compounds, so a missing competing phase is likelier than usual.", "A partly filled 5f shell has several states in r²SCAN, and a calculation can end in one that is up to 0.1 eV per atom above the lowest, with another gap and another ranking of the magnetic orders. In our tests against measurement, r²SCAN bound trivalent americium too weakly, by about 0.8 eV for each Am atom, and tetravalent by 0.4. So it can make americium divalent where it really isn't.", "The ground state's moments on americium are the spins alone, without the orbital moments that spin–orbit coupling brings. In trivalent americium, the usual kind, the orbital moment cancels the spin, so americium may really have no moment.", "r²SCAN puts the filled 5f levels of americium too high and the empty ones too low, so the real gap may be much wider than r²SCAN's, as it was by 1.5 to 2 eV in our tests of three dioxides.", "The ground state's two gaps alone don't show whether spin–orbit coupling has inverted the bands.", "r²SCAN can choose the wrong magnetic order, or give one to a crystal that really has none."], "caution": "The crystal's structure or ground state is in some doubt; see the notes after the results.", "structure": {"cell": {"a": 3.939, "b": 6.999, "c": 15.503}, "sites": [["Am", "8f", 0, 0.1679, 0.0939], ["C", "4c", 0, 0.4218, 0.25], ["O", "4c", 0, 0.2389, 0.25], ["O", "8f", 0, 0.1645, 0.5554], ["O", "8f", 0, 0.4923, 0.6766]], "relaxed_in": "r²SCAN", "starting_structure": "a guess, made by putting other elements into another crystal's structure, with its cell estimated from like compounds, by learned potentials and a fit to DFT's volumes"}, "values": {"band_gap_eV": 2.93, "gap_type": "direct", "valence_top_at": "Γ", "conduction_bottom_at": "Γ", "least_direct_gap_eV": 2.93, "band_gap_with_spin_orbit_eV": null}, "ground_state": {"method": "r²SCAN", "program": "our DFT code", "energy_above_hull_meV_per_atom": 0, "band_gap_eV": 0.42, "band_gap_with_spin_orbit_eV": 0.27, "magnetic_order": "ferromagnetic", "kind_of_order_is_decided_in_this_method": false}, "notes_on_the_results": {"notes": ["Both edges belong to the majority spin.", "The remaining notes are on the crystal's structure and ground state.", "The magnetic order is undecided, since the lowest states are too close to rank with confidence.", "The gap depends on the order: in r²SCAN and on the same k-points, another state, with opposed spins and no net moment, has a gap that is 0.30 eV wider."]}, "run_times": {"this_property": ["Our DFT code, HSE06 single point with band energies, 2 runs (16 atoms, 54 k-points, bands at 6 k-points, spin-polarised): 8.1 to 8.6 min each on 16 vCPUs (Intel Xeon).", "Our DFT code, PBEsol+U single point, 2 runs (16 atoms, 15 k-points, spin-polarised): 20 to 21 s each on 4 vCPUs (Intel Xeon).", "Our DFT code, PBEsol+U search for the lowest filling of the orbitals (16 atoms, 15 k-points, spin-polarised, light settings): 86 s on 4 vCPUs (Intel Xeon).", "Together these used 4.6 vCPU-hours."]}}